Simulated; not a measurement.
{"material": "amorphous Sn₇₉Si₁₃Zn₈ oxide", "nominal_atomic_percent": {"O": 65.75, "Si": 4.45, "Sn": 27.05, "Zn": 2.74}, "how_its_cells_were_made": "The learned potential PET-MAD-S 1.6 cooled 6 melts of about 100 atoms (starting temperature 3200 to 3600 K) at 71 to 80 K/ps, with its pressure corrected to DFT's, to 45% of their starting temperature, and then to 300 K in a few ps. VASP, in r²SCAN+rVV10 without spin, then relaxed each glass's atoms and volume at 0 K. Springs kept the hot anions from pairing. So fast a quench leaves more disorder than a real glass has, and the composition may really crystallise or unmix.", "cell": "Number 4 of 6. One cell's values scatter about the glass's.", "atoms_in_the_cell": {"O": 67, "Si": 5, "Sn": 27, "Zn": 3}, "structure": {"method": "A learned potential's quench, last relaxed in r²SCAN+rVV10 by our DFT code.", "cubic_cell_side_angstrom": 11.001, "positions_angstrom": {"O": [[5.92, 5.24, 0.45], [5.2, 0.17, 2.99], [10.69, 10.1, 6.23], [7.93, 0.28, 6.76], [4.89, 5.6, 3.11], [1.3, 2.18, 0.08], [10.57, 1.36, 7.61], [3.42, 0.67, 10.52], [9.78, 5.08, 7.41], [7.36, 0.71, 10.09], [6.25, 9.54, 5.46], [8.79, 7.96, 6.09], [4.24, 3.51, 4.74], [6.88, 9.7, 1.57], [4.27, 6.18, 9.08], [1.23, 10.65, 9.08], [0.77, 4.84, 4.86], [0.73, 7.85, 6.08], [2.86, 9.78, 6.89], [3.75, 6.86, 6.24], [4.42, 0.82, 6.39], [3.54, 4.18, 10.58], [3.15, 10.42, 4.44], [8.11, 2.45, 7.82], [7.64, 1.12, 4.31], [8.92, 3.87, 1.6], [3.12, 9.52, 2.04], [1.49, 5.8, 7.54], [10.11, 0.59, 10.09], [6.78, 7.82, 10.58], [8.86, 9.68, 3.61], [9.17, 1.38, 1.73], [6.61, 2.82, 5.9], [2.87, 1.13, 2.39], [0.57, 3.51, 2.18], [4.07, 4.4, 7.32], [1.18, 5.74, 10.04], [0.73, 10.58, 1.03], [5.98, 7.94, 7.91], [5.25, 2.36, 8.59], [9.32, 9.42, 0.57], [2.1, 2.92, 8.4], [10.98, 7.07, 3.52], [9.33, 2.38, 5.57], [6.23, 6.17, 5.55], [2.08, 6.07, 1.58], [3.84, 3.7, 2.13], [0.49, 9.52, 3.55], [2.77, 7.24, 3.97], [7.84, 6.6, 2.01], [9.04, 5.89, 9.82], [10.99, 8.3, 8.9], [0.89, 8.01, 0.65], [10.49, 5.82, 1.12], [2.96, 8.68, 9.7], [10.73, 1.12, 3.73], [5.25, 2.31, 0.28], [10.27, 3.17, 9.78], [9.16, 4.4, 4.03], [8.37, 9.66, 8.7], [5.58, 9.93, 9.87], [5.66, 8.36, 3.33], [1.87, 1.15, 6.01], [4.45, 7.44, 0.79], [7.66, 3.62, 10.41], [6.63, 4.87, 8.4], [6.41, 3.38, 2.97]], "Si": [[7.84, 1.79, 6.06], [3.63, 10.84, 2.96], [3.06, 0.06, 5.93], [4.96, 3.91, 3.37], [0.87, 6.36, 0.47]], "Sn": [[2.61, 4.79, 8.8], [8.16, 5.38, 0.52], [3.2, 2.25, 0.82], [4.0, 5.51, 1.16], [5.71, 3.87, 9.97], [10.23, 10.72, 2.4], [0.79, 1.7, 9.16], [7.56, 9.72, 10.64], [10.94, 1.01, 5.64], [8.65, 4.18, 8.74], [10.94, 9.66, 10.44], [7.42, 9.08, 6.96], [6.32, 7.74, 1.57], [4.82, 7.1, 4.54], [4.8, 8.04, 9.69], [1.64, 8.19, 2.61], [10.43, 2.73, 0.76], [5.31, 0.86, 9.89], [1.11, 9.27, 7.55], [10.19, 8.56, 4.85], [8.79, 0.75, 8.6], [1.88, 6.29, 5.65], [5.39, 6.03, 7.33], [6.81, 10.25, 3.67], [10.78, 5.09, 3.04], [8.27, 2.73, 3.2], [4.76, 2.73, 6.52]], "Zn": [[10.0, 4.3, 5.77], [10.74, 6.35, 8.57], [2.77, 9.96, 0.1]]}}, "density": {"method": "The volume that VASP's r²SCAN+rVV10 gave after the learned potential's quench.", "known_error": "It was 4% from the measured density (root mean square) in 45 oxide glasses and dense films.", "g_per_cm3": 5.75}, "thermal_conductivity": {"method": "Calculated by the harmonic theory of Allen and Feldman, in r²SCAN+rVV10 without spin, by our plane-wave PAW DFT code. That relaxed the cell's atoms again at its volume, to 0.003 eV/Å, and found its force constants by perturbation theory, at 500 eV and Γ. They were interpolated to 4×4×4 wavevectors, with the long-ranged forces of the Born charges. A mode's diffusivity sums its couplings to the others by the heat flux, and we gave that sum's delta function a Gaussian's standard deviation of 1.2 meV, which is four spacings of the lower half of the modes. The modes have Bose–Einstein statistics, and the structure is frozen at every temperature. Anharmonicity, the long free paths of sound waves, any electrons' heat and a film's interfaces are left out.", "known_error": "It usually reads low, and it failed its check on films. For about 55 bulk oxide glasses at room temperature, it gave a median 0.8 of the measured value, and 0.65 to 1.1 for eight in ten. About a quarter of those were measured as diffusivities, which we multiplied by our own heat capacities. For 19 oxide and nitride films the median was 0.8 too, but that range was 0.5 to 1.6, and it predicted the changes between one laboratory's films no better than assuming none. In–Zn and In–Ga–Zn oxides read 0.45 to 0.75, and no oxide of Hf or Zr could be checked. Other temperatures are nearly unchecked, and the cold values can be much lower still, as Si₃N₄'s was at 100 K.", "at_300_k_w_per_m_k": 0.68, "along_x_y_and_z_at_300_k_w_per_m_k": [0.601, 0.666, 0.772], "by_temperature_w_per_m_k": {"100 K": 0.38, "150 K": 0.498, "200 K": 0.58, "250 K": 0.639, "300 K": 0.68, "400 K": 0.731, "500 K": 0.76, "600 K": 0.777}}, "dielectric_response": {"method": "Perturbation theory in r²SCAN+rVV10 by our DFT code, on a shifted 2×2×2 mesh, with the ions' part from the harmonic modes at Γ. One soft mode can dominate that part in a cell.", "known_error": "These weren't themselves checked against measurements. In 356 oxide cells both constants were a median 2% above those of a method in VASP, whose static constant erred by about 25% against measured oxides. That one was 1.6 to 1.8 times too high for five of nine films with much La or Zr, and only 0.4 to 0.6 of the four highest measured constants, those of Nb₂O₅, SrTa₂O₆, LaLuO₃ and a bismuth borate.", "electronic_dielectric_constant": 3.87, "static_dielectric_constant": 12.2, "mean_born_charges_e": {"O": -1.97, "Si": 3.43, "Sn": 3.99, "Zn": 2.25}}, "run_times": ["r²SCAN+rVV10 relaxation, perturbation theory with a field and Allen–Feldman sums in our DFT code (102 atoms): 675 s on 16 vCPUs (AMD EPYC)."]}